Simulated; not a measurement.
{"material": "amorphous Y₆₉Si₁₈La₁₃ oxynitride with 25% N", "family": "amorphous high-κ oxides", "design": {"base": "Y", "second": "Si", "second_percent": 18, "third": "La", "third_percent": 13, "fourth": null, "fourth_percent": 0, "nitrogen": 25}, "nominal_atomic_percent": {"La": 5.39, "N": 14.64, "O": 43.92, "Si": 7.46, "Y": 28.59}, "method": "One cell of this glass, which learned potentials quenched from the melt and DFT then relaxed. One cell's values scatter about the glass's. Springs kept the hot anions from pairing. So fast a quench leaves more disorder than a real glass has, and the composition may really crystallise or unmix. VASP then calculated the cells in r²SCAN+rVV10 at one k-point, without spin. A cell counts as relaxed if no force is over 0.15 eV/Å. A learned potential proposes how the ions follow a strain or a field, and directions in which it slides are pinned. That can leave one cell's modulus a fifth too high. The moduli are Voigt's averages, an upper bound. Neighbours are counted within 1.32 times the cation's usual distance to its three nearest anions, and their means are over the cations. The mean bond length averages each kind of bond's median. The formation energy is from the elements' crystals and molecules, whose runs had their own cutoff and k-meshes, with no correction. The electrons' responses are plain r²SCAN's. The spectrum is of independent electrons on a finer mesh, with the empty bands raised by HSE06's shift. Tauc's line is fitted where α is 30,000 to 200,000 per cm, and no gap is given where it ends well below the cells' lowest transitions. The index is at 633 nm, from ε∞ in a finite field, with that spectrum's dispersion.", "check_against_measurements": {"summary": "Against measurements on dense films and bulk glasses of oxides and oxynitrides, this method's mean error, and its root-mean-square error in a change, were: density 1% low and 5% (45 cases); Young's modulus 18% low and 21% (29 cases); index 1% high and 3% (34 cases); dielectric constant κ 3% low and 37% (76 cases); Tauc gap 13% low and 23% (31 cases, and 1 with no value). Over amorphous materials of all sorts, they were 1% high and 2% for 50 bond lengths, and 1% high and 13% for 53 coordination numbers. No formation energy or thermal conductivity was compared.", "properties": {"density": {"bar": "met", "least_change_taken_as_resolved": "12%"}, "Young's modulus": {"bar": "missed, with an error in a change of 21% (23% among films), against a bar of 11% and 64% for predicting no change", "least_change_taken_as_resolved": "26%"}, "refractive index": {"bar": "missed, with an error in a change of 4.1% among films, against a bar of 3.5% and 19% for predicting no change", "least_change_taken_as_resolved": "7%"}, "dielectric constant κ": {"bar": "missed, with an error in a change of 37% (45% among films), against a bar of 15% and 90% for predicting no change", "least_change_taken_as_resolved": "57%"}, "Tauc gap": {"bar": "missed, with an error in a change of 23%, against a bar of 9% and 39% for predicting no change", "least_change_taken_as_resolved": "26%"}, "mean bond length": {"bar": "missed, with an error in a change of 2.7% among films, against a bar of 2% and 22% for predicting no change", "least_change_taken_as_resolved": "4%"}, "mean coordination number": {"bar": "missed, with an error in a change of 13% (15% among films), against a bar of 10% and 69% for predicting no change", "least_change_taken_as_resolved": "17%"}}}, "atoms_in_the_cell": {"La": 6, "N": 14, "O": 44, "Si": 7, "Y": 28}, "density_g_per_cm3": 4.886, "youngs_modulus_gpa": 88.132, "mean_coordination": 5.512, "mean_bond_length_angstrom": 2.252, "formation_energy_ev_per_atom": -3.105, "static_dielectric_constant": 20.727, "refractive_index": 2.084, "tauc_gap_ev": 3.75, "bulk_modulus_gpa": 89.351, "shear_modulus_gpa": 32.993, "electronic_dielectric_constant": 4.157, "hse06_gap_between_levels_at_gamma_ev": 3.526, "failures": [], "structure_from_the_learned_potential": {"cubic_cell_side_angstrom": 11.461, "positions_angstrom": {"La": [[10.0, 4.802, 1.389], [5.211, 1.712, 4.855], [2.083, 2.382, 2.228], [7.867, 9.788, 4.399], [1.82, 0.806, 5.865], [5.474, 0.136, 7.649]], "N": [[11.279, 6.68, 2.204], [9.844, 2.995, 5.368], [8.188, 5.519, 0.08], [9.018, 10.875, 2.507], [2.846, 6.63, 4.528], [5.855, 10.283, 0.503], [4.133, 0.457, 10.083], [5.623, 9.692, 9.131], [1.252, 2.799, 7.079], [5.622, 4.332, 0.426], [0.917, 1.584, 10.414], [7.801, 7.531, 8.224], [10.078, 8.83, 4.606], [6.874, 2.507, 6.281]], "O": [[10.411, 9.331, 8.353], [4.177, 3.524, 9.684], [4.21, 8.23, 6.888], [2.598, 0.203, 1.853], [3.109, 4.455, 1.611], [8.681, 6.004, 5.909], [0.246, 1.384, 3.827], [6.658, 2.181, 9.195], [8.86, 5.07, 8.317], [6.243, 6.593, 1.838], [5.635, 6.744, 10.875], [2.634, 7.097, 0.917], [3.346, 6.947, 9.368], [3.334, 3.044, 4.196], [6.012, 5.389, 4.148], [6.379, 5.588, 7.227], [4.677, 1.962, 1.786], [10.385, 3.651, 10.427], [8.671, 8.751, 10.701], [11.282, 7.172, 9.927], [6.47, 0.153, 3.599], [4.12, 1.965, 7.179], [6.623, 7.858, 4.156], [6.79, 2.975, 3.428], [9.795, 1.993, 8.191], [1.156, 8.12, 7.838], [10.809, 0.01, 6.527], [7.642, 10.803, 6.789], [8.439, 5.918, 3.252], [3.544, 9.48, 10.885], [0.956, 9.518, 10.031], [4.179, 9.222, 2.843], [1.855, 11.151, 7.964], [7.613, 1.45, 0.401], [4.081, 11.084, 5.565], [0.487, 4.022, 3.761], [0.472, 9.961, 1.224], [9.768, 2.841, 2.727], [1.512, 4.261, 9.845], [3.581, 5.028, 7.026], [0.392, 5.603, 6.514], [9.129, 0.0, 9.904], [0.643, 3.664, 0.831], [1.361, 10.064, 4.793]], "Si": [[6.577, 5.692, 0.346], [10.821, 2.789, 4.003], [6.923, 6.512, 3.35], [7.986, 6.094, 7.371], [0.14, 8.512, 9.069], [0.482, 3.233, 10.728], [4.926, 10.45, 10.534]], "Y": [[3.284, 9.064, 4.775], [8.22, 10.525, 0.384], [4.673, 6.388, 5.688], [1.869, 5.883, 8.228], [8.023, 1.456, 2.496], [2.039, 4.303, 5.545], [8.172, 9.662, 8.71], [10.291, 6.694, 4.372], [10.686, 3.87, 7.316], [8.834, 1.224, 6.468], [5.062, 4.008, 2.508], [4.764, 11.245, 2.22], [11.134, 10.541, 3.108], [1.895, 5.912, 2.673], [2.622, 2.187, 8.86], [1.931, 11.148, 11.376], [11.341, 9.417, 6.239], [9.037, 6.719, 9.98], [5.535, 3.56, 7.858], [4.601, 8.2, 1.016], [8.646, 2.224, 10.04], [5.541, 7.457, 8.727], [7.822, 4.055, 4.979], [2.977, 9.287, 8.628], [5.458, 2.167, 11.098], [0.629, 7.97, 0.564], [11.157, 0.307, 8.759], [3.626, 5.198, 11.031]]}}, "structure_relaxed_by_dft": {"cubic_cell_side_angstrom": 11.452, "positions_angstrom": {"La": [[9.97, 4.803, 1.4], [5.213, 1.741, 4.838], [2.073, 2.354, 2.231], [7.863, 9.793, 4.415], [1.826, 0.849, 5.833], [5.445, 0.093, 7.614]], "N": [[11.241, 6.696, 2.168], [9.872, 2.994, 5.414], [8.189, 5.519, 0.059], [9.025, 10.878, 2.509], [2.836, 6.556, 4.477], [5.865, 10.288, 0.526], [4.132, 0.457, 10.091], [5.626, 9.682, 9.145], [1.243, 2.799, 7.12], [5.647, 4.295, 0.403], [0.927, 1.611, 10.43], [7.811, 7.544, 8.2], [10.077, 8.838, 4.587], [6.9, 2.542, 6.251]], "O": [[10.409, 9.33, 8.339], [4.206, 3.504, 9.676], [4.209, 8.264, 6.859], [2.581, 0.18, 1.85], [3.118, 4.419, 1.604], [8.637, 6.029, 5.868], [0.224, 1.404, 3.798], [6.688, 2.143, 9.192], [8.812, 5.048, 8.276], [6.195, 6.526, 1.84], [5.625, 6.723, 10.856], [2.627, 7.055, 0.884], [3.343, 6.983, 9.35], [3.128, 2.81, 4.327], [6.009, 5.387, 4.18], [6.343, 5.618, 7.24], [4.667, 1.965, 1.842], [10.422, 3.717, 10.34], [8.728, 8.724, 10.694], [11.315, 7.129, 9.865], [6.471, 0.16, 3.631], [4.163, 1.966, 7.187], [6.617, 7.881, 4.105], [6.781, 2.994, 3.406], [9.787, 1.969, 8.212], [1.174, 8.134, 7.802], [10.787, 0.011, 6.529], [7.63, 10.805, 6.796], [8.418, 5.912, 3.225], [3.544, 9.478, 10.905], [0.957, 9.504, 10.016], [4.156, 9.201, 2.829], [1.895, 11.163, 7.974], [7.622, 1.446, 0.403], [4.066, 11.087, 5.478], [0.457, 4.053, 3.76], [0.475, 9.944, 1.204], [9.686, 2.896, 2.787], [1.573, 4.297, 9.906], [3.55, 5.038, 7.023], [0.368, 5.599, 6.562], [9.142, 0.002, 9.917], [0.602, 3.672, 0.862], [1.365, 10.071, 4.783]], "Si": [[6.576, 5.675, 0.326], [10.799, 2.808, 4.018], [6.901, 6.503, 3.35], [7.958, 6.108, 7.34], [0.149, 8.502, 9.038], [0.505, 3.262, 10.731], [4.932, 10.447, 10.548]], "Y": [[3.283, 9.077, 4.768], [8.255, 10.507, 0.391], [4.641, 6.379, 5.691], [1.845, 5.895, 8.245], [7.998, 1.448, 2.5], [1.996, 4.32, 5.558], [8.171, 9.664, 8.723], [10.279, 6.708, 4.341], [10.681, 3.853, 7.386], [8.828, 1.232, 6.48], [5.09, 4.049, 2.469], [4.747, 11.222, 2.254], [11.151, 10.518, 3.102], [1.842, 5.861, 2.624], [2.653, 2.167, 8.86], [1.931, 11.133, 11.36], [11.339, 9.416, 6.227], [9.065, 6.687, 9.941], [5.592, 3.547, 7.87], [4.574, 8.175, 1.017], [8.662, 2.24, 10.059], [5.535, 7.449, 8.712], [7.876, 4.051, 4.924], [2.978, 9.277, 8.634], [5.471, 2.131, 11.091], [0.62, 7.961, 0.536], [11.165, 0.309, 8.752], [3.621, 5.186, 11.004]]}}, "run_times": ["melt and quench on the learned potential PET-MAD-S 1.6 (with VASP's single points, to correct its pressure), 6 runs (99 to 104 atoms): 4,924 to 7,216 s each on 4 vCPUs (AMD EPYC, Intel Xeon).", "r²SCAN+rVV10 relaxation in VASP, 6 runs (99 to 104 atoms): 311 to 2,035 s each on 16 vCPUs (AMD EPYC, Intel Xeon).", "r²SCAN response to a field in VASP, 4 runs (99 to 104 atoms): 1,614 to 3,369 s each on 16 vCPUs (AMD EPYC, Intel Xeon).", "r²SCAN+rVV10 force constants in VASP, 4 runs (99 to 104 atoms): 365 to 942 s each on 16 vCPUs (AMD EPYC, Intel Xeon).", "r²SCAN+rVV10 elastic constants in VASP, 6 runs (99 to 104 atoms): 781 to 1,503 s each on 16 vCPUs (AMD EPYC, Intel Xeon).", "HSE06 levels in VASP, 4 runs (99 to 104 atoms): 241 to 464 s each on 16 vCPUs (AMD EPYC, Intel Xeon).", "r²SCAN optical spectrum in VASP, 4 runs (99 to 104 atoms): 709 to 1,417 s each on 16 vCPUs (AMD EPYC, Intel Xeon)."]}